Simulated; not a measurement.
{"formula": "PdGeF6", "space_group": "R-3", "property": "magnetic ordering temperature, exchange couplings and magnons", "method": {"name": "r²SCAN fit to collinear orders' energies, with a classical Monte Carlo", "program": "The DFT code and UppASD 6.0.2", "known_error": "On insulators in our tests, it came within a quarter of the measured ordering temperature for 8 of 17, and was mostly too high."}, "notes": ["The couplings are from the energies of collinear orders, with the relaxed crystal held. 18 runs were made, in cells of up to 32 atoms. The k-meshes have 24 to 60 points.", "The magnons are from linear spin-wave theory without anisotropy.", "The Curie–Weiss temperature is much rougher than an ordering temperature, and can have the wrong sign where couplings compete.", "A coupling's neighbours are the number of such pairs that an atom of its first site has, on average.", "With the same couplings, quantum spins S would have mean-field and Curie–Weiss temperatures (S + 1)/S times as large as these classical ones.", "The remaining notes are on the crystal's structure and ground state.", "r²SCAN can choose the wrong magnetic order, or give one to a crystal that really has none."], "caution": "The crystal's structure or ground state is in some doubt; see the notes after the results.", "values": {"neel_temperature_K": 8.2, "mean_field_temperature_K": 11, "curie_weiss_temperature_K": -9.2, "model_keeps_the_order": true, "magnon_bandwidth_meV": 3.1, "fastest_magnon_speed_km_per_s": 1.8, "slowest_magnon_speed_km_per_s": 0.88, "mean_spins_with_what_they_induce_μB": {"Pd": 2.0}, "chief_couplings": [{"pair": "Pd–Pd", "distance_Å": 5.01, "neighbours": 6, "spins": "parallel", "J_meV": 0.05}, {"pair": "Pd–Pd", "distance_Å": 5.43, "neighbours": 6, "spins": "opposed", "J_meV": -0.45}, {"pair": "Pd–Pd", "distance_Å": 7.39, "neighbours": 6, "spins": "opposed", "J_meV": 0.01}, {"pair": "Pd–Pd", "distance_Å": 8.68, "neighbours": 6, "spins": "parallel", "J_meV": -0.01}]}, "structure": {"cell": {"a": 5.009, "c": 13.786}, "sites": [["Pd", "3a", 0, 0, 0], ["Ge", "3b", 0, 0, 0.5], ["F", "18f", -0.0012, 0.2935, 0.5754]], "relaxed_in": "r²SCAN", "starting_structure": "a calculated one, made by putting other elements into a structure from the Materials Project or the Crystallography Open Database and relaxing it with the learned potential PET-OMat"}, "ground_state": {"method": "r²SCAN", "program": "dft", "energy_above_hull_meV_per_atom": 0, "magnetic_order": "antiferromagnetic"}, "notes_on_the_results": {"notes": ["They are fitted to E = −Σ J e·e over pairs of unit vectors, so a positive J favours parallel spins. There are 6 couplings, out to 8.9 Å, which take in those of longer bonds. Of the couplings, 2 are too small to tell from none, and taken as none. The fit misses the energies by 0.00 meV per spin, where those energies span 2.6 meV per spin.", "All of one atom's couplings add up to: Pd +2.89 meV. In such a sum each counts as positive where it favours this order. In the model, parallel spins lie 2.6 meV per spin above this order, with the structure held.", "In the model this order is stable against every small turn, so no spiral, canting or other order lies lower.", "The remaining notes are on the crystal's structure and ground state.", "Without a U, the gap in r²SCAN of a compound with moments on an open d shell can be several times too narrow."]}, "run_times": {"this_property": ["r²SCAN single point, 2 runs (16 atoms, 49 k-points, spin-polarised): 10 s each on 4 vCPUs (AMD EPYC).", "r²SCAN single point, 16 runs (spin-polarised): from 5 s (16 atoms, 54 k-points) to 19 s (32 atoms, 30 k-points) on 16 vCPUs (AMD EPYC), summing to 2.7 min.", "UppASD, classical Heisenberg Monte Carlo temperature scan with the model's ground state and spin waves (2 spins and 24 couplings per cell, supercells of some thousands of spins): 24 s on 16 vCPUs (AMD EPYC).", "Together these used 50 vCPU-minutes."]}}